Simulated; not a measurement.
{"formula": "PbBi6O12", "space_group": "R-3", "property": "orbital make-up of the electronic states", "method": {"name": "r²SCAN, with Löwdin's projections of the states", "program": "our DFT code", "known_error": "In our tests on 61 crystals, our DFT code and VASP agreed within 0.05 eV on a centre and 1 point on a share nine times in ten, but another choice of orbitals often changes a share by 10 to 60% of itself, and typically moves a centre by 0.1 eV, or by 0.3 for an early metal's d and 0.7 for a metal's p."}, "notes": ["Our DFT code projects the states on free atoms' orbitals, made orthogonal by Löwdin's method, and our own script averages over energy, so counts and shares are approximate.", "A shell's centre is the mean energy of the middle 80% of its filled states, over all its element's atoms, and its marks are the means around their 10% and 90% points. Its count includes its share of the bonds, so a formally empty shell has one too.", "What a shell has below the lowest energy that is counted, as in the 2s bands of N, O and F, is left out, so its count can be short.", "Energies are from the Fermi level, and states are counted down to −12 eV, or −17 for Pb 6s and Bi 6s. A shell may have gaps between its marks, so its centre is a mean and needn't be a level. Weight in a distant band can pull a mark far out, and the centre too.", "Densities of states are of both spins, and are converged to about 5%, except beside narrow peaks and in dips. Those at the Fermi level are averaged over about 0.1 eV, so beside a steep edge they take in its tail.", "The rest of the states lies in shells that aren't named, such as most elements' outer s, or in no orbital, as between the atoms.", "These states are calculated without spin–orbit coupling, which would split Bi 6p and Pb 6p.", "The remaining notes are on the crystal's structure and ground state.", "Without a U, r²SCAN can turn an insulating oxide or halide with moments into a metal.", "r²SCAN can give a metal moments that are too large, or that the real one lacks, and can choose the wrong order."], "caution": "The crystal's structure or ground state is in some doubt; see the notes after the results.", "values": {"filled_shells": {"Pb 6s": {"electrons_per_atom": 0.9, "centre_eV": -7.38, "lower_mark_eV": -9.3, "upper_mark_eV": -5.8}, "Pb 6p": {"electrons_per_atom": 0.9, "centre_eV": -4.02, "lower_mark_eV": -5.2, "upper_mark_eV": -2.3}, "Bi 6s": {"electrons_per_atom": 1.7, "centre_eV": -8.38, "lower_mark_eV": -10.2, "upper_mark_eV": -0.5}, "Bi 6p": {"electrons_per_atom": 1.3, "centre_eV": -3.94, "lower_mark_eV": -5.1, "upper_mark_eV": -2.0}, "O 2p": {"electrons_per_atom": 5.0, "centre_eV": -2.7, "lower_mark_eV": -5.7, "upper_mark_eV": -0.8}}, "states_at_the_fermi_level_per_eV_per_atom": 0.47, "mean_states_per_eV_per_atom_in_ranges_from_the_fermi_level": {"−1.5 to 0 eV": 0.5, "−0.3 to 0 eV": 0.67, "0 to 0.3 eV": 0.34, "0 to 1.5 eV": 0.069}, "shares_at_the_fermi_level_percent": {"O 2p": 72, "Bi 6s": 20, "Bi 6p": 5, "the rest": 2}, "states_at_the_fermi_level_per_eV_per_atom_of_its_element": {"Pb 6s": 0.002, "Pb 6p": 0.03, "Bi 6s": 0.3, "Bi 6p": 0.08, "O 2p": 0.53}}, "structure": {"cell": {"a": 10.296, "c": 9.598}, "sites": [["Pb", "3a", 0, 0, 0], ["Bi", "18f", 0.0456, 0.247, 0.6604], ["O", "18f", 0.0374, 0.2064, 0.3837], ["O", "18f", 0.041, 0.1984, 0.8837]], "relaxed_in": "r²SCAN", "starting_structure": "a calculated one from the Alexandria database"}, "ground_state": {"method": "r²SCAN", "program": "our DFT code", "energy_above_hull_meV_per_atom": 87, "magnetic_order": "ferromagnetic", "kind_of_order_is_decided_in_this_method": false}, "notes_on_the_results": {"notes": ["Within 1.5 eV of the Fermi level the density of states, per eV and atom and averaged over about 0.1 eV, is highest (1.20) at the lower end of that range. Within 1.5 eV of the Fermi level it is lowest (0.000) at +1.30 eV.", "The remaining notes are on the crystal's structure and ground state.", "The magnetic order is undecided, since the lowest states are too close to rank with confidence.", "The ground state's Fermi level lies about 0.3 eV below a gap of about 1.9 eV, with 2 holes between them for every 19 atoms.", "By the formula's charges, its Bi has a partly filled s shell, so in the real crystal those ions may split into two valences, and have no moments. In our tests the lowest forms of BaBiO₃, SrBiO₃ and BiO₂ had two Bi sites and no moments."]}, "run_times": {"this_property": ["Our DFT code, r²SCAN single point with density of states (19 atoms, 6×6×6 k-mesh, 10×10×10 k-mesh for the density of states, spin-polarised): 2.9 min on 16 vCPUs (Intel Xeon)."]}}